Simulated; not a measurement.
{"series": "A molecule parts over two of the surface's atoms (the proton's relay: none; the surface: AlN(10-10), with one OH on each top Al and one H on each top N; the atoms to which its halves are drawn: Al and OH)", "what_changes": "the etchant", "about": "These values are gathered from the members' own records, and the series may have further members that aren't given here. A pair of members is compared in the methods that have both. The methods disagree on it if two put it in opposite orders, each by more than any stated margin, and it's otherwise too close to tell if one is within that margin. Signs are counted likewise. A percentage is null where the mean size is within the margin. Agreement between methods doesn't show that they're right.", "quantities": [{"quantity": "the barrier from the lowest earlier minimum on the surface to the saddle, in eV", "methods_and_checks": ["Plane-wave PAW DFT on slabs in VASP 6.6.1, with no zero-point terms. A learned potential proposed the structures, r²SCAN+rVV10 converged them, and any other method is a single point on those. This sort of step hasn't been checked against measurements. Where 17 saddles from the same search were set against experiments, mostly for small molecules on silicon and metals, r²SCAN+rVV10's energy from the gas was off by 0.38 eV on average (70% of their mean size), and too low in 16. These checks, and any counts of repeated searches, are from calculations in our DFT code, another code. The quickest 26 of 28 steps that were searched afresh in both codes had the same sort of outcome, though in one a search found only a part of the path. Their r²SCAN+rVV10 barriers and other energies differed by a mean 0.018 eV (under 2%), and by at most 0.05 eV but for two reaction energies (0.13 and 0.28 eV), whose searches probably found different products. The other 2 weren't compared. RPBE has no dispersion term, so can put a state that dispersion binds, as it does a large adsorbed molecule, far too high. The methods' agreement is therefore also counted without it."], "members": [{"member": "HBr", "note": "Its own record lists a doubt. Its path starts with one bond already parted, for which no saddle was located.", "r²SCAN+rVV10": 0.81, "HSE06-D3(BJ)": 0.73, "rev-vdW-DF2": 0.74, "RPBE": 0.85}, {"member": "HCl", "note": "Its own record lists a doubt. Its path starts with one bond already parted, for which no saddle was located.", "r²SCAN+rVV10": 0.63, "HSE06-D3(BJ)": 0.58, "rev-vdW-DF2": 0.59, "RPBE": 0.7}, {"member": "HF", "r²SCAN+rVV10": 0.3, "HSE06-D3(BJ)": 0.37, "rev-vdW-DF2": 0.3, "RPBE": 0.51}, {"member": "HI", "note": "The path rises with no saddle."}], "agreement": {"margin": 0.03, "all methods but RPBE": {"on_each_member's_sign": {"agree": 3, "disagree": 0}, "on_each_pair's_order": {"agree": 3, "disagree": 0}}, "all methods": {"on_each_member's_sign": {"agree": 3, "disagree": 0}, "on_each_pair's_order": {"agree": 3, "disagree": 0}}, "HSE06-D3(BJ) against r²SCAN+rVV10": {"on_each_member's_sign": {"agree": 3, "disagree": 0}, "on_each_pair's_order": {"agree": 3, "disagree": 0}, "mean_difference": -0.02, "mean_absolute_difference_as_percent_of_the_mean_size": 11.5, "mean_absolute_difference_in_changes_between_members_as_percent_of_their_mean_size": 29.4}, "rev-vdW-DF2 against r²SCAN+rVV10": {"on_each_member's_sign": {"agree": 3, "disagree": 0}, "on_each_pair's_order": {"agree": 3, "disagree": 0}, "mean_difference": -0.0367, "mean_absolute_difference_as_percent_of_the_mean_size": 6.3, "mean_absolute_difference_in_changes_between_members_as_percent_of_their_mean_size": 13.7}, "RPBE against r²SCAN+rVV10": {"on_each_member's_sign": {"agree": 3, "disagree": 0}, "on_each_pair's_order": {"agree": 3, "disagree": 0}, "mean_difference": 0.107, "mean_absolute_difference_as_percent_of_the_mean_size": 18.4, "mean_absolute_difference_in_changes_between_members_as_percent_of_their_mean_size": 33.3}}}, {"quantity": "the largest rise on the whole way from the reactants to the products, any desorption included, in eV", "methods_and_checks": ["Plane-wave PAW DFT on slabs in VASP 6.6.1, with no zero-point terms. A learned potential proposed the structures, r²SCAN+rVV10 converged them, and any other method is a single point on those. This sort of step hasn't been checked against measurements. Where 17 saddles from the same search were set against experiments, mostly for small molecules on silicon and metals, r²SCAN+rVV10's energy from the gas was off by 0.38 eV on average (70% of their mean size), and too low in 16. These checks, and any counts of repeated searches, are from calculations in our DFT code, another code. The quickest 26 of 28 steps that were searched afresh in both codes had the same sort of outcome, though in one a search found only a part of the path. Their r²SCAN+rVV10 barriers and other energies differed by a mean 0.018 eV (under 2%), and by at most 0.05 eV but for two reaction energies (0.13 and 0.28 eV), whose searches probably found different products. The other 2 weren't compared. RPBE has no dispersion term, so can put a state that dispersion binds, as it does a large adsorbed molecule, far too high. The methods' agreement is therefore also counted without it."], "members": [{"member": "HBr", "note": "Its own record lists a doubt. Its path starts with one bond already parted, for which no saddle was located.", "r²SCAN+rVV10": 0.81, "HSE06-D3(BJ)": 0.73, "rev-vdW-DF2": 0.74, "RPBE": 0.85}, {"member": "HCl", "note": "Its own record lists a doubt. Its path starts with one bond already parted, for which no saddle was located.", "r²SCAN+rVV10": 0.63, "HSE06-D3(BJ)": 0.58, "rev-vdW-DF2": 0.59, "RPBE": 0.7}, {"member": "HF", "r²SCAN+rVV10": 0.49, "HSE06-D3(BJ)": 0.37, "rev-vdW-DF2": 0.39, "RPBE": 0.51}, {"member": "HI", "note": "No saddle was found. Its own record lists a doubt. Its path starts with one bond already parted, for which no saddle was located.", "r²SCAN+rVV10": 0.89, "HSE06-D3(BJ)": 0.71, "rev-vdW-DF2": 0.75, "RPBE": 0.32}], "agreement": {"margin": 0.03, "all methods but RPBE": {"on_each_member's_sign": {"agree": 4, "disagree": 0}, "on_each_pair's_order": {"agree": 5, "disagree": 0, "too_close_to_tell": 1}}, "all methods": {"on_each_member's_sign": {"agree": 4, "disagree": 0}, "on_each_pair's_order": {"agree": 3, "disagree": 3}}, "HSE06-D3(BJ) against r²SCAN+rVV10": {"on_each_member's_sign": {"agree": 4, "disagree": 0}, "on_each_pair's_order": {"agree": 5, "disagree": 0, "too_close_to_tell": 1}, "mean_difference": -0.108, "mean_absolute_difference_as_percent_of_the_mean_size": 15.2, "mean_absolute_difference_in_changes_between_members_as_percent_of_their_mean_size": 31.2}, "rev-vdW-DF2 against r²SCAN+rVV10": {"on_each_member's_sign": {"agree": 4, "disagree": 0}, "on_each_pair's_order": {"agree": 5, "disagree": 0, "too_close_to_tell": 1}, "mean_difference": -0.0875, "mean_absolute_difference_as_percent_of_the_mean_size": 12.4, "mean_absolute_difference_in_changes_between_members_as_percent_of_their_mean_size": 23.9}, "RPBE against r²SCAN+rVV10": {"on_each_member's_sign": {"agree": 4, "disagree": 0}, "on_each_pair's_order": {"agree": 3, "disagree": 3}, "mean_difference": -0.11, "mean_absolute_difference_as_percent_of_the_mean_size": 24.8, "mean_absolute_difference_in_changes_between_members_as_percent_of_their_mean_size": 140.6}}}, {"quantity": "the saddle's energy from the gas, in eV", "methods_and_checks": ["Plane-wave PAW DFT on slabs in VASP 6.6.1, with no zero-point terms. A learned potential proposed the structures, r²SCAN+rVV10 converged them, and any other method is a single point on those. This sort of step hasn't been checked against measurements. Where 17 saddles from the same search were set against experiments, mostly for small molecules on silicon and metals, r²SCAN+rVV10's energy from the gas was off by 0.38 eV on average (70% of their mean size), and too low in 16. These checks, and any counts of repeated searches, are from calculations in our DFT code, another code. The quickest 26 of 28 steps that were searched afresh in both codes had the same sort of outcome, though in one a search found only a part of the path. Their r²SCAN+rVV10 barriers and other energies differed by a mean 0.018 eV (under 2%), and by at most 0.05 eV but for two reaction energies (0.13 and 0.28 eV), whose searches probably found different products. The other 2 weren't compared. RPBE has no dispersion term, so can put a state that dispersion binds, as it does a large adsorbed molecule, far too high. The methods' agreement is therefore also counted without it."], "members": [{"member": "HBr", "note": "Its own record lists a doubt. Its path starts with one bond already parted, for which no saddle was located.", "r²SCAN+rVV10": -0.09, "HSE06-D3(BJ)": -0.22, "rev-vdW-DF2": -0.05, "RPBE": 0.63}, {"member": "HCl", "note": "Its own record lists a doubt. Its path starts with one bond already parted, for which no saddle was located.", "r²SCAN+rVV10": -0.13, "HSE06-D3(BJ)": -0.18, "rev-vdW-DF2": -0.08, "RPBE": 0.58}, {"member": "HF", "r²SCAN+rVV10": -0.5, "HSE06-D3(BJ)": -0.36, "rev-vdW-DF2": -0.44, "RPBE": 0.09}, {"member": "HI", "note": "The path rises with no saddle."}], "agreement": {"margin": 0.03, "all methods but RPBE": {"on_each_member's_sign": {"agree": 3, "disagree": 0}, "on_each_pair's_order": {"agree": 2, "disagree": 1}}, "all methods": {"on_each_member's_sign": {"agree": 0, "disagree": 3}, "on_each_pair's_order": {"agree": 2, "disagree": 1}}, "HSE06-D3(BJ) against r²SCAN+rVV10": {"on_each_member's_sign": {"agree": 3, "disagree": 0}, "on_each_pair's_order": {"agree": 2, "disagree": 1}, "mean_difference": -0.0133, "mean_absolute_difference_as_percent_of_the_mean_size": 44.4, "mean_absolute_difference_in_changes_between_members_as_percent_of_their_mean_size": 65.9}, "rev-vdW-DF2 against r²SCAN+rVV10": {"on_each_member's_sign": {"agree": 3, "disagree": 0}, "on_each_pair's_order": {"agree": 2, "disagree": 0, "too_close_to_tell": 1}, "mean_difference": 0.05, "mean_absolute_difference_as_percent_of_the_mean_size": 20.8, "mean_absolute_difference_in_changes_between_members_as_percent_of_their_mean_size": 4.9}, "RPBE against r²SCAN+rVV10": {"on_each_member's_sign": {"agree": 0, "disagree": 3}, "on_each_pair's_order": {"agree": 3, "disagree": 0}, "mean_difference": 0.673, "mean_absolute_difference_as_percent_of_the_mean_size": 280.6, "mean_absolute_difference_in_changes_between_members_as_percent_of_their_mean_size": 31.7}}}, {"quantity": "the reaction energy, in eV", "methods_and_checks": ["Plane-wave PAW DFT on slabs in VASP 6.6.1, with no zero-point terms. A learned potential proposed the structures, r²SCAN+rVV10 converged them, and any other method is a single point on those. This sort of step hasn't been checked against measurements. Where 17 saddles from the same search were set against experiments, mostly for small molecules on silicon and metals, r²SCAN+rVV10's energy from the gas was off by 0.38 eV on average (70% of their mean size), and too low in 16. These checks, and any counts of repeated searches, are from calculations in our DFT code, another code. The quickest 26 of 28 steps that were searched afresh in both codes had the same sort of outcome, though in one a search found only a part of the path. Their r²SCAN+rVV10 barriers and other energies differed by a mean 0.018 eV (under 2%), and by at most 0.05 eV but for two reaction energies (0.13 and 0.28 eV), whose searches probably found different products. The other 2 weren't compared. RPBE has no dispersion term, so can put a state that dispersion binds, as it does a large adsorbed molecule, far too high. The methods' agreement is therefore also counted without it."], "members": [{"member": "HBr", "note": "Its own record lists a doubt.", "r²SCAN+rVV10": -0.16, "HSE06-D3(BJ)": -0.36, "rev-vdW-DF2": -0.17, "RPBE": -0.05}, {"member": "HCl", "note": "Its own record lists a doubt.", "r²SCAN+rVV10": -0.17, "HSE06-D3(BJ)": -0.29, "rev-vdW-DF2": -0.17, "RPBE": -0.09}, {"member": "HF", "r²SCAN+rVV10": -0.43, "HSE06-D3(BJ)": -0.38, "rev-vdW-DF2": -0.4, "RPBE": -0.51}, {"member": "HI", "note": "Its own record lists a doubt.", "r²SCAN+rVV10": -0.01, "HSE06-D3(BJ)": -0.32, "rev-vdW-DF2": -0.04, "RPBE": 0.15}], "agreement": {"margin": 0.03, "all methods but RPBE": {"on_each_member's_sign": {"agree": 3, "disagree": 0, "too_close_to_tell": 1}, "on_each_pair's_order": {"agree": 3, "disagree": 0, "too_close_to_tell": 3}}, "all methods": {"on_each_member's_sign": {"agree": 3, "disagree": 1}, "on_each_pair's_order": {"agree": 3, "disagree": 1, "too_close_to_tell": 2}}, "HSE06-D3(BJ) against r²SCAN+rVV10": {"on_each_member's_sign": {"agree": 3, "disagree": 0, "too_close_to_tell": 1}, "on_each_pair's_order": {"agree": 3, "disagree": 0, "too_close_to_tell": 3}, "mean_difference": -0.145, "mean_absolute_difference_as_percent_of_the_mean_size": 88.3, "mean_absolute_difference_in_changes_between_members_as_percent_of_their_mean_size": 91.3}, "rev-vdW-DF2 against r²SCAN+rVV10": {"on_each_member's_sign": {"agree": 3, "disagree": 0, "too_close_to_tell": 1}, "on_each_pair's_order": {"agree": 5, "disagree": 0, "too_close_to_tell": 1}, "mean_difference": -0.0025, "mean_absolute_difference_as_percent_of_the_mean_size": 9.1, "mean_absolute_difference_in_changes_between_members_as_percent_of_their_mean_size": 15.0}, "RPBE against r²SCAN+rVV10": {"on_each_member's_sign": {"agree": 3, "disagree": 0, "too_close_to_tell": 1}, "on_each_pair's_order": {"agree": 5, "disagree": 0, "too_close_to_tell": 1}, "mean_difference": 0.0675, "mean_absolute_difference_as_percent_of_the_mean_size": 55.8, "mean_absolute_difference_in_changes_between_members_as_percent_of_their_mean_size": 59.1}}}]}